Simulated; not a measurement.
{"property": "binding of a point defect to a dislocation", "host": "GaP", "host_structure": "zinc-blende", "dislocation": "Lomer edge dislocation", "burgers_vector": "1/2⟨110⟩, 3.86 Å long", "line": "⟨110⟩", "glide_plane": "{001}", "core": "P core", "form": "5/7 ring (rings as seen along the line)", "defect": "Mg in place of Ga", "series": ["Substitutes for Ga, and its vacancy, at the Lomer edge dislocation (P core) in GaP, by defect", "Mg in place of Ga at the dislocations of GaP, by dislocation"], "definition": "The defect's energy in the perfect crystal less that at its best place found at the core, each over the same cell without it, so that a positive value means attraction. The defect is defined by the atoms added and removed, and may take any shape. The main value has the Fermi level at the middle of each method's own gap, and on each side the charge that HSE06 makes stable there, among those found. The cores' own bands keep their filling.", "cell": "A periodic cell of 560 atoms, 15.4 Å long along the line, has two straight dislocations of opposite sign. Each lies 19 Å from the nearest other, and the cell was strained to cancel its mean stress, except along the line. The two cores are chemically unlike, and can carry opposite charges, which shifts each one's electrostatic potential. One dislocation takes the defect.", "method": "Plane-wave PAW DFT in our DFT code, at 0 K, with no vibrations or spin–orbit coupling. Every run has a cutoff of 330 eV (the middle of its fade, and below the program's default for many elements) and Gaussian smearing of 0.01 eV. r²SCAN relaxed the structures, at its own lattice. The values in HSE06 and a dielectric-dependent r²SCAN hybrid (10.7% exact exchange, which is 1/ε∞ in r²SCAN) are single points on those. Each supercell's energy follows our DFT code's search for lower electronic states, magnetic ones included. The reference is a perfect supercell of 576 atoms with the same length along the line. Forces are under 0.02 eV/Å, at the k-point (¼, ¼, ¼). Charged cells have Kumagai and Oba's correction, with r²SCAN's static permittivity (a mean of 11.4), and the two cells are aligned by the potential at the atoms farthest from the cores. A charge counts only where our own test finds its carriers bound to the defect, and not spread through the cell or along a core. A carrier that only a hybrid's own relaxation would trap is missed.", "search": "At the core the learned potential PET-MAD made 56 relaxations, from unlike sites and from random leaps. At each charge of the main search another learned potential relaxed 36 starts. DFT relaxed 9 structures: the lowest of those and some sites picked for their strain or bonding, and at other charges its own lowest and some with a bond opened. The perfect crystal was searched likewise, with 3 in DFT.", "known_errors": "This kind of calculation missed its small check against measurements. In Si, r²SCAN binds neutral O 44% and neutral B 90% more strongly than measured, and neutral Au 53% more weakly, though measurements average over sites. A weaker check of sites, mostly against images of nitride alloys, passed with 9 of 10: in eight cases in GaN, AlN and diamond (four from one experiment) r²SCAN puts the solute on the observed side of the core, as its size alone would, and in GaN it picks the dislocation that gathers more Al, but not the one that gathers more Mg. Binding energies in other hosts, and the charge levels, are unchecked. In 15 repeats, a cell with 1.8 times the atoms changed r²SCAN's binding by 0.025 eV (3%) on average, and by up to 0.08 eV (20%) for a charged dopant in GaAs. In 5, a longer line changed it by 0.016 eV (1%) on average. In 29 random cases, two searches from different seeds, one twice as wide and neither with exchanges of atoms, gave main values within 0.05 eV in 25. For a vacancy and an interstitial in SiC they differed by 0.6 and 0.7 eV (19 and 66%). In 6 cases the energy at some charge differed by over 0.1 eV, so the other charges and the levels are less sure. On 67 bindings in 14 semiconductors, r²SCAN in VASP differed by 0.024 eV (2%) on average, and at most by 0.18 eV (43%), for Cu in InP. That leaves out five in which VASP ended in another spin state, and those in which it gave no value. In 58 tests of r²SCAN, PBEsol and RPBE on small cells, these settings gave forces within 0.5% of those at 600 eV with the default cores.", "doubts": ["A charged defect's binding here includes the electrostatic potential of a charged line, which depends on the distance to the other core, and in a real crystal on its screening.", "Some of these results are doubtful; see the notes after them."], "charge": {"at_the_core": -1, "in_the_perfect_crystal": -1}, "binding_energy_eV": {"r²SCAN": 1.36, "HSE06": 1.35, "dielectric-dependent r²SCAN hybrid": 1.41}, "agreement": "All find attraction. They span 0.06 eV, or 4% of their mean size.", "by_charge": {"+1": {"r²SCAN at the core": "leaves holes in a band", "r²SCAN in the perfect crystal": "leaves holes in a band"}, "0": {"r²SCAN at the core": "leaves holes in a band", "r²SCAN in the perfect crystal": "leaves holes in a band"}, "−1": {"r²SCAN at the core": "4 P at 2.53–2.65 Å, 0.0 μB", "r²SCAN in the perfect crystal": "4 P at 2.46 Å, 0.0 μB", "binding_eV": {"r²SCAN": 1.36, "HSE06": 1.35}}}, "charge_levels": {"about": "Transitions between the charges that count, in eV above the perfect crystal's valence edge, so with no shallow, hydrogen-like ones. HSE06 has only the charges that r²SCAN makes stable in or near its gap, at the core or in the crystal. The core's are given only within the window in which the clean core stays neutral, as judged by the clean array's bands and by opening a bond to trap two carriers.", "r²SCAN": {"crystal's_gap": 1.85, "in_the_perfect_crystal": "none found", "window": [0.34, 1.14], "at_the_core": "none found", "binding_eV_with_the_Fermi_level_at_the_window's_ends": [1.36, 1.36]}, "HSE06": {"crystal's_gap": 2.23, "in_the_perfect_crystal": "none found", "window": [0.37, 1.59], "at_the_core": "none found", "binding_eV_with_the_Fermi_level_at_the_window's_ends": [1.35, 1.35]}}, "by_place": {"about": "r²SCAN's binding at each unlike place that it relaxed, with the charge −1 there and in the perfect crystal. ", "columns": ["x from the core's middle (Å)", "y", "the clean site's volume (% over the crystal's)", "nearest atoms", "binding (eV)"], "rows": [[0.0, -3.4, 18.0, "4 P at 2.53–2.65 Å", 1.36], [2.7, -0.9, 7.6, "4 P at 2.48–2.60 Å", 0.97], [4.2, -3.6, 5.6, "4 P at 2.50–2.57 Å", 0.74], [9.5, 7.3, 0.0, "4 P at 2.44–2.48 Å", 0.03, "between the dislocations"], [0.0, 5.1, -8.8, "4 P at 2.37–2.39 Å", -0.44]]}, "structures_in_r²SCAN": {"about": "Of the main states. Atoms are given in Å from the guest, with z along the line, and at the core y normal to {001}. The crystal's nearest neighbours are 2.36 Å apart. A Löwdin charge depends on its basis, and suits only a comparison of the two places.", "clean_core": {"period_ang": 3.86, "in_7.71_ang_of_line": {"rings_of_3_4_5_or_7_atoms": {"5": 4, "7": 4}, "atoms_without_their_four_usual_neighbours": {"P bonded to 3 Ga and 1 P": 4}}, "shortest_and_longest_bonds_ang": {"Ga–P": [2.26, 2.55], "P–P": [2.24, 2.24]}, "least_and_greatest_bond_angle_deg": [94, 128]}, "at_the_core": {"ang_from_the_core's_middle": 3.4, "side": "away from the extra half-plane (stretched)", "clean_site's_Voronoi_volume_percent_over_the_crystal's": 18.0, "clean_site's_neighbours": {"P": 4}, "electron's_potential_energy_at_the_clean_site_over_the_far_atoms'_eV": -0.71, "nearest_atoms": "4 P at 2.53–2.65 Å", "ang_off_its_site": 0.12, "host_atoms_that_moved_over_0.3_bonds": 0, "Lowdin_charge_e": 1.42, "moment_added_to_the_cell_muB": 0.0, "charge_correction_eV": 0.06, "atoms": ["Mg 0.00 0.00 0.00", "P 0.00 -1.60 -1.96", "P 0.00 -1.60 1.96", "P -2.33 1.25 0.00", "P 2.33 1.25 0.00", "Ga 0.00 -0.17 3.84", "Ga 0.00 -0.17 -3.84", "Ga -1.94 -3.02 -1.95", "Ga -1.95 -3.02 1.95", "Ga 1.95 -3.02 1.95", "Ga 1.95 -3.02 -1.95", "Ga -2.63 2.55 -1.92", "Ga 2.64 2.55 -1.92", "Ga -2.64 2.56 1.92", "Ga 2.64 2.56 1.92", "Ga -4.16 -0.24 0.00", "Ga 4.17 -0.24 0.00"]}, "in_the_perfect_crystal": {"nearest_atoms": "4 P at 2.46 Å", "ang_off_its_site": 0.0, "host_atoms_that_moved_over_0.3_bonds": 0, "Lowdin_charge_e": 1.44, "moment_added_to_the_cell_muB": 0.0, "charge_correction_eV": 0.06, "atoms": ["Mg 0.00 0.00 0.00", "P 1.17 -0.82 2.00", "P 1.17 -0.82 -2.00", "P -2.32 -0.82 0.00", "P 0.00 2.46 0.00", "Ga 0.03 -0.02 3.86", "Ga 0.03 -0.02 -3.86", "Ga -3.36 -0.02 1.92", "Ga -3.36 -0.02 -1.92", "Ga -1.10 3.17 1.92", "Ga -1.10 3.17 -1.92", "Ga -2.25 -3.15 0.00", "Ga 2.22 3.17 0.00", "Ga 1.13 -3.15 -1.95", "Ga 3.34 -0.02 -1.95", "Ga 1.13 -3.15 1.95", "Ga 3.34 -0.02 1.95"]}}, "notes_on_the_results": {"doubts": ["So whatever happens over about 5 Å from a core may owe more to the cell than to a lone dislocation."]}, "run_times": ["r²SCAN relaxation of the host alone in the dipole's cell, with a search for lower electronic states, in our DFT code (560 atoms): 37 s on one H200.", "a search of a defect's sites and shapes, with the learned potential PET-MAD, 2 runs (560 to 576 atoms): 138 to 211 s each on 16 vCPUs (AMD EPYC, Intel Xeon).", "r²SCAN relaxation of the defect in the dipole's cell, with a search for lower electronic states, in our DFT code, 9 runs (560 atoms): 41 to 77 s each on one H100.", "relaxations with a learned potential, and not DFT, 6 runs (560 to 576 atoms): 3 to 8 s each on one shared H100.", "HSE06 single point of the defect in the dipole's cell, with a search for lower electronic states, in our DFT code (560 atoms): 96 s on one H100.", "HSE06 single point of the host alone in the dipole's cell, with a search for lower electronic states, in our DFT code (560 atoms): 84 s on one H200.", "r²SCAN relaxation of carriers that the clean core traps, in the dipole's cell, with a search for lower electronic states, in our DFT code, 2 runs (560 atoms): 68 to 69 s each on one H200.", "dielectric-dependent r²SCAN hybrid single point of the defect in the dipole's cell, with a search for lower electronic states, in our DFT code (560 atoms): 116 s on one H100.", "dielectric-dependent r²SCAN hybrid single point of the host alone in the dipole's cell, with a search for lower electronic states, in our DFT code (560 atoms): 104 s on one H200.", "r²SCAN relaxation of the host alone in the perfect supercell, with a search for lower electronic states, in our DFT code (576 atoms): 35 s on one H200.", "r²SCAN relaxation of the defect in the perfect supercell, with a search for lower electronic states, in our DFT code, 3 runs (576 atoms): 42 to 76 s each on one H100.", "HSE06 single point of the defect in the perfect supercell, with a search for lower electronic states, in our DFT code (576 atoms): 107 s on one H100.", "HSE06 single point of the host alone in the perfect supercell, with a search for lower electronic states, in our DFT code (576 atoms): 79 s on one H200.", "dielectric-dependent r²SCAN hybrid single point of the defect in the perfect supercell, with a search for lower electronic states, in our DFT code (576 atoms): 123 s on one H100.", "dielectric-dependent r²SCAN hybrid single point of the host alone in the perfect supercell, with a search for lower electronic states, in our DFT code (576 atoms): 112 s on one H200."]}